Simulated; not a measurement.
{"formula": "HgScTc2O8", "space_group": "P-3m1", "property": "band gap", "method": {"name": "HSE06, without phonons or spin–orbit coupling", "program": "our DFT code", "known_error": "In our tests HSE06 and r²SCAN disagreed on which magnets are half-metals, as on Co₂MnSi and Co₂FeSi, and we have no test of one spin's gap against measurement."}, "notes": ["HSE06 exaggerates a metal's splitting of the spins, and can make a half-metal of one that really has no such gap, or no moments.", "The calculation keeps the crystal's symmetry, so it could miss a gap that needs orbitals or charges to order, or atoms to pair.", "Spin–orbit coupling, which is left out, can open a gap in a partly filled 4d or 5d shell.", "An atomic sphere holds only a third to three quarters of a 4d or 5d ion's spin.", "The remaining notes are on the crystal's structure and ground state.", "Without a U, r²SCAN+rVV10 can turn an insulating oxide or halide with moments into a metal.", "r²SCAN+rVV10 can give a metal moments that are too large, or that the real one lacks, and can choose the wrong order."], "caution": "Some of these results are doubtful; see the notes after them.", "values": {"band_gap_eV": 0.0, "gap_of_one_spin_eV": 1.7, "sizes_of_the_largest_moments_within_atomic_spheres_μB": {"Tc": 0.21}}, "structure": {"cell": {"a": 5.842, "c": 7.478}, "sites": [["Hg", "1a", 0, 0, 0], ["Sc", "1b", 0, 0, 0.5], ["Tc", "2d", "1/3", "2/3", 0.2652], ["O", "2d", "1/3", "2/3", 0.0392], ["O", "6i", 0.1708, 0.8292, 0.3446]], "relaxed_in": "r²SCAN+rVV10", "starting_structure": "a calculated one from the Alexandria database"}, "ground_state": {"method": "r²SCAN+rVV10", "program": "our DFT code", "energy_above_hull_meV_per_atom": 117, "band_gap_eV": 0.0, "band_gap_with_spin_orbit_eV": 0.0, "magnetic_order": "ferromagnetic", "kind_of_order_is_decided_in_this_method": false}, "repeats": [{"of": "relaxation and ground state", "report": ["VASP relaxed HgScTc₂O₈ again in r²SCAN+rVV10, from our DFT code's structure but with its own starting spins, with VASP's own PAW files and energies of the elements. Our DFT code's values are in brackets.", "It has space group P-3m1, with a = 5.841 Å (5.842 Å), c = 7.491 Å (7.478 Å), and no atom shifted by more than 0.005 Å within the cell.", "Formation energy: −1.795 eV per atom (−1.781).", "Volume: 18.44 Å³ per atom (18.42).", "Gap in r²SCAN+rVV10: 0.00 eV (0.00).", "Net moment: 0.85 μB per formula unit (0.75).", "Largest site moment: 0.17 μB (0.15).", "Magnetism: undecided, since the lowest states are too close to rank with confidence. One has opposed spins and no net moment, and the results here are for another, which is ferromagnetic, with a net moment of 0.85 μB per formula unit (μ₀M = 0.045 T). The moments within atomic spheres, whose radii are about 0.4 of each atom's shortest bond and so grow with it, are Sc 0.05, Tc 0.17, O1 0.03 μB.", "This is the lowest state found from 11 collinear starts. On the structure relaxed from parallel spins, rougher runs with fewer k-points give the states these energies in meV per Tc, by the share of Tc–Tc pairs that are opposed: parallel, 0; all at 5.21 Å, +6.0; no moments, +6.7.", "The gap in HSE06 hasn't been repeated, since VASP can't start from the orbitals that the ground state's state needed."], "run_times": {"this_calculation": ["The learned potential PET-OMat, finite-difference Hessian to precondition DFT's relaxation, 4 runs (12 atoms): 8 to 12 s each on 4 vCPUs, summing to 36 s."]}}, {"of": "a hybrid functional", "report": ["HSE06 couldn't be repeated in VASP. VASP can't start from the orbitals that this state needs."]}], "notes_on_the_results": {"notes": ["The bands touch, cross or nearly do, so any gap is under 0.05 eV.", "The band edges aren't followed once the gap has closed, so how far the bands overlap or have crossed is unknown.", "It is a half-metal in HSE06: the minority spin has a gap of 1.70 eV, with the Fermi level about 1.5 eV above the gap's lower edge.", "HSE06's state is the lower of two that were found with the d or f orbitals filled differently, by 3 meV per atom.", "In r²SCAN+rVV10 it isn't a half-metal.", "The remaining notes are on the crystal's structure and ground state.", "The crystal's strongest bonds, judged by their lengths, formed layers before its relaxation, and now form a three-dimensional network.", "The magnetic order is undecided, since the lowest states are too close to rank with confidence.", "The ground state's Fermi level lies about 0.5 eV above a gap of about 1.0 eV, with 1 electron between them for every 12 atoms."]}, "run_times": {"this_property": ["Our DFT code, HSE06 single point with band energies, 2 runs (12 atoms, 100 k-points, bands at 6 k-points, spin-polarised): 77 s to 2.0 min each on 16 vCPUs (Intel Xeon).", "Our DFT code, PBEsol+U single point, 4 runs (12 atoms, 18 k-points, spin-polarised): 8 to 20 s each on 4 vCPUs (Intel Xeon), summing to 46 s.", "Our DFT code, PBEsol+U search for the lowest filling of the orbitals (12 atoms, 18 k-points, spin-polarised, light settings): 3.1 min on 4 vCPUs (Intel Xeon).", "Together these used 68 vCPU-minutes."]}}